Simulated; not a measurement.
{"property": "capture of carriers at a defect's level", "host": "Hf₀.₅Zr₀.₅O₂ in hafnia's polar orthorhombic form, with Hf and Zr in alternate (001) planes", "formula": "HfZrO4", "space_group": "Pc", "defect": "N on a site of O next to W on a site of Hf", "symbol": "N_O–W_Hf", "level": "(0/-1)", "lies_on": "site 2 of O's 4 kinds (2 Hf and 1 Zr at a mean 2.11 Å in the crystal)", "method": "Every value is calculated by DFT, and not measured, in our plane-wave PAW DFT code. Each is under its method's name: the screened hybrid HSE06; DD-r²SCAN, which is r²SCAN with a share of 1/ε∞ = 0.205 of unscreened exact exchange; the middle-range hybrid HISS; or plain r²SCAN, whose gap is too narrow. The cell has 144 sites, on r²SCAN's lattice, with one mean-value k-point and smooth cutoffs centred on 510 eV (HSE06 and HISS) and 540 eV (DD-r²SCAN and r²SCAN). Each charge's start came from a search of many sites, shapes and spins in r²SCAN and HSE06, on an earlier build. HSE06 relaxed those starts. To find two states that a downhill path joins, one charge's structure is then given the other charge and relaxed. Each method relaxed both states at those spins, and followed each along the line through the minima, with closed shells kept unpolarised. Lower electronic states were searched for at both minima's structures, and not at the other points. The points take a looser SCF tolerance than the default, which moved a test's energy by under 0.2 meV. Where the carrier leaves its orbital on the defect, the difference of the two curves is extended as a straight line. Levels have Kumagai and Oba's correction (Phys. Rev. B 89, 195205), and count from that method's own band edges. The ions beyond the cell are added, as a second vibration that a point charge displaces, to the relaxation energies, Huang–Rhys factors, light, barriers and cross-sections. Cross-sections follow Alkauskas, Yan and Van de Walle (Phys. Rev. B 90, 075202), on each method's anharmonic curves. All take HSE06's electron–phonon coupling with the bands within 26 meV of the edge, uncorrected for the cell's charge, and a point charge's Sommerfeld factor at HSE06's harmonic mean mass. That analysis is by our own code. There is no spin–orbit coupling, dispersion term, vibrational entropy or narrowing of the gap by vibrations.", "lab_check": {"result": "This kind missed most of the marks that were set before it was compared with measurements. Only its levels passed. The figures are HSE06's, mostly for Si, Ge and GaN, and no gate oxide or silicon nitride was checked.", "levels": "Passed in HSE06 and DD-r²SCAN, and missed in the other two. 55 of 57 were found, and missed by 0.13 eV on average (10% of the gap), and by up to 0.67. DD-r²SCAN's missed by 0.13, HISS's by 0.18 and r²SCAN's by 0.28. Differences within a host missed by 0.14 eV, which is 90% of their mean size, though those over 0.2 eV had the right sign in 93% of pairs. The only three in oxides (Ga₂O₃ and ZnO) were all about 0.4 eV too shallow (34 to 71% of their depth). HSE06's gaps of GaN and AlN are 8% too narrow, and the other hybrids' 5 to 16% too wide. Oxides' gaps may be further off.", "relaxation_energies": "Missed. 20 were too large by 0.17 eV on average (53% of the measured mean), as an offset and not a factor, and the other hybrids' were larger still. In GaN about 0.07 eV of that comes from how the measured ones are defined. Changes within a host were good to 28%, and those over 0.1 eV had the right sign in 96% of pairs. Ten phonon energies were 37% too low, largely as they leave out the ions beyond the cell.", "light": "Missed. All 16 energies were too low, by 0.45 eV on average (17%; DD-r²SCAN's missed by 12% and HISS's by 11%) and by up to 1.3 in ZnO, though changes over 0.2 eV within a host all had the right sign. Ten widths in GaN were within 11% on average, but their order was unreliable.", "cross_sections": "Missed badly. 30 of 44 got a value. The 16 that release under three times their relaxation energy were off by a median factor of 10, and by up to 10⁵. The other 14 were off by a median factor of about 6,000, and by up to 10¹⁰ or more, nearly all too low, as were all 7 at attractive centres.", "barriers": "Missed. The cross-sections' own had a value for only 11, which missed by 0.02 eV on average, or as much as their size. Of the 16 classical barriers on the curves, 8 were under 0.1 eV, and the rest were 0.12 to 2.3 eV. So a high barrier or a small cross-section here doesn't show that the real capture is slow."}, "known_error": "A random sample, of 69 levels of 25 defects, was repeated in HSE06 in a cell about twice as large, at one k-point. In gaps over 2 eV the levels moved by 0.3% of the gap on average, the relaxation energies by 1.5% of their mean and the barriers by 5% of theirs. In narrower gaps those were 1.3%, 7% and 27%, the last mostly in a few cases. Cross-sections typically moved under twofold, but at worst by over 10⁵ (in Ge). By the later, fuller set of those repeats, about one in nine distances between the minima, and one in seven Huang–Rhys factors, moved by 10% or more. Searching 26 crossings in all coordinates changed their barriers by about 20% of their mean, and lowered 5 by over 0.1 eV. In a small cell, VASP's HSE06 repeated 172 sums of the two relaxation energies to 0.3% of their mean in the wider gaps, and to 0.5% in the narrower. In one more it ended in another electronic state, and was 55% higher. A barrier that rests on an extended curve is rough. Searching 61 defects again, with three times the random moves, found a lower state at 7 of their 183 stable charges (4%).", "definitions": "Q is the mass-weighted distance along the straight line from the higher charge's minimum (x = 0) to the lower's (x = 1). A charge's relaxation energy is its energy at the other's structure above its own minimum. Its phonon energy is from the cell's curvature along Q about that minimum, and its Huang–Rhys factor counts the phonons in its relaxation. A barrier on the curves is the least classical energy at which the two states meet, with the carrier at its band's edge. Tunnelling or a crossing off the line can make a real activation energy far lower, and a repulsive centre's field adds to it. Marcus's is (released − λ)²/4λ, for the mean relaxation energy λ, where the two are within twofold. A capture is inverted if it releases more than the final charge's relaxation energy. Light's energies are vertical ones, between the level and that band's edge. They're given where they lie in the gap and both charges keep the carrier on the defect, and don't show that it glows. A width is at half height, for a Gaussian. It takes one vibration along the line for all those in the cell, and so is narrower than they would give wherever soft and stiff ones both take part. A cross-section is for direct capture by many phonons alone, into one final structure, and is the coefficient over √(3kT/m), with the density-of-states mass. It leaves out capture through excited or hydrogen-like states, other vibrations, Auger capture and light, so a real one can be far larger. The carrier is taken to be in its band, though many oxides trap holes by themselves. A host's atom between the sites, with an empty site beside it, has sometimes just swung aside by about 1 Å, with its bonds whole. A small v is a vacancy.", "notes_with_values_in_HSE06_unless_they_name_another_method": ["In this host HSE06 traps a hole with no defect, about 0.35 eV from its band's edge. So a defect binds one only by as much as its level is deeper than that.", "Some of these results are doubtful; see the notes after them."], "band_gap_eV": {"HSE06": 5.62, "DD-r²SCAN": 6.33, "HISS": 6.49, "r²SCAN": 4.47}, "level_above_valence_band_eV": {"HSE06": 4.46, "DD-r²SCAN": 4.78, "HISS": 4.98, "r²SCAN": 3.7}, "distance_between_the_minima_u½Å": {"HSE06": 4.13, "DD-r²SCAN": 4.14, "HISS": 4.11, "r²SCAN": 3.93}, "longest_move_of_an_atom_Å": {"HSE06": 0.26, "DD-r²SCAN": 0.26, "HISS": 0.26, "r²SCAN": 0.23}, "part_of_each_relaxation_energy_from_ions_beyond_the_cell_eV": 0.29, "states": [{"charge": 0, "net_spin_μB": 1, "structure_in_HSE06": "One N lies on a 3-fold site of O, with 1 W at 1.77 Å, 1 Hf at 2.26 Å, 1 Zr at 2.32 Å and 7 O at 2.67 to 2.92 Å. One W lies on a 7-fold site of Hf, with 1 N at 1.77 Å and 5 O at 1.99 to 2.30 Å. Those two atoms are 1.77 Å apart.", "relaxation_energy_eV": {"HSE06": 1.28, "DD-r²SCAN": 1.36, "HISS": 1.43, "r²SCAN": 1.1}, "phonon_energy_meV": {"HSE06": 27, "DD-r²SCAN": 28, "HISS": 29, "r²SCAN": 25}, "Huang_Rhys_factor": {"HSE06": 40.0, "DD-r²SCAN": 42.0, "HISS": 43.0, "r²SCAN": 36.0}}, {"charge": -1, "net_spin_μB": 2, "structure_in_HSE06": "One N lies on a 3-fold site of O, with 1 W at 1.97 Å, 1 Zr at 2.07 Å, 1 Hf at 2.09 Å and 1 O at 2.62 Å. One W lies on a 7-fold site of Hf, with 1 N at 1.97 Å and 6 O at 2.03 to 2.35 Å. Those two atoms are 1.97 Å apart.", "relaxation_is_a_rough_one_from_an_extended_curve_in": "r²SCAN", "relaxation_energy_eV": {"HSE06": 1.09, "DD-r²SCAN": 1.17, "HISS": 1.28, "r²SCAN": 0.95}, "phonon_energy_meV": {"HSE06": 23, "DD-r²SCAN": 24, "HISS": 25, "r²SCAN": 23}, "Huang_Rhys_factor": {"HSE06": 38.0, "DD-r²SCAN": 41.0, "HISS": 44.0, "r²SCAN": 33.0}}], "electron_capture": {"reaction": "N_O–W_Hf(0) + e⁻ → N_O–W_Hf(-1)", "centre": "neutral", "energy_released_eV": {"HSE06": 1.16, "DD-r²SCAN": 1.56, "HISS": 1.51, "r²SCAN": 0.77}, "barrier_rests_on_an_extended_curve_in": "HSE06, DD-r²SCAN, HISS and r²SCAN", "barrier_on_the_curves_eV": {"HSE06": 0.0, "DD-r²SCAN": 0.05, "HISS": 0.02, "r²SCAN": 0.01}, "Marcus's_barrier_eV": {"HSE06": 0.0, "DD-r²SCAN": 0.02, "HISS": 0.0, "r²SCAN": 0.02}, "emitted_light_eV": {"HSE06": 0.07, "DD-r²SCAN": 0.38, "HISS": 0.23}, "absorbed_light_that_frees_the_carrier_eV": {"HSE06": 2.44, "DD-r²SCAN": 2.91, "HISS": 2.94, "r²SCAN": 1.87}, "doubts_on_the_cross_section": "A value over 2.4e-14 cm² passes what s-wave scattering allows at 300 K, so it only shows that the capture is very fast.", "direct_multiphonon_cross_section_at_300_K_cm²": {"HSE06": 2.6e-14, "DD-r²SCAN": 7.6e-15, "HISS": 1.6e-14, "r²SCAN": 1.6e-14}, "its_range_among_the_hybrids_in_decades": 0.5, "in_HSE06": {"coupling_eV_per_u½Å": 0.022, "coupling_taken_at": "N_O–W_Hf(-1)", "Sommerfeld_factor_at_300_K": 1.0, "coefficient_at_300_K_cm³_per_s": 2.2e-07, "cross_section_cm²": {"150 K": 3.9e-14, "450 K": 1.9e-14}, "its_activation_energy_near_300_K_eV": -0.02}}, "hole_capture": {"reaction": "N_O–W_Hf(-1) + h⁺ → N_O–W_Hf(0)", "centre": "attractive", "energy_released_eV": {"HSE06": 4.46, "DD-r²SCAN": 4.78, "HISS": 4.98, "r²SCAN": 3.7}, "barrier_rests_on_an_extended_curve_in": "HSE06, DD-r²SCAN, HISS and r²SCAN", "barrier_on_the_curves_eV": {"HSE06": "over 2.5", "DD-r²SCAN": "over 2.5", "HISS": "over 2.5", "r²SCAN": "over 2.5"}, "Marcus's_barrier_eV": {"HSE06": 2.27, "DD-r²SCAN": 2.44, "HISS": 2.44, "r²SCAN": 1.74}, "emitted_light_eV": {"HSE06": 3.18, "DD-r²SCAN": 3.42, "HISS": 3.56, "r²SCAN": 2.59}, "its_width_at_0_K_eV": {"HSE06": 0.46, "DD-r²SCAN": 0.47, "HISS": 0.48, "r²SCAN": 0.44}, "absorbed_light_that_frees_the_carrier_eV": {"HSE06": 5.55, "DD-r²SCAN": 5.95, "HISS": 6.26}, "doubts_on_the_cross_section": "In HSE06 the capture releases over three times its relaxation energy, where one vibration gives far too little, and other routes usually take over. An attractive centre often captures much faster through its hydrogen-like states.", "direct_multiphonon_cross_section_at_300_K_cm²": {"HSE06": "under 1e-24", "DD-r²SCAN": "under 1e-24", "HISS": "under 1e-24", "r²SCAN": "under 1e-24"}, "in_HSE06": {"coupling_eV_per_u½Å": 0.021, "coupling_taken_at": "N_O–W_Hf(0)", "Sommerfeld_factor_at_300_K": 9.0}}, "agreement_between_methods": {"the_level_lies": {"in the gap's upper half": "HSE06, DD-r²SCAN, HISS and r²SCAN"}, "the_lower_barrier_on_the_curves_is": {"the electron's": "HSE06, DD-r²SCAN, HISS and r²SCAN"}, "the_electron's_capture_is": {"inverted": "HSE06, DD-r²SCAN and HISS", "not inverted": "r²SCAN"}, "the_hole's_capture_is": {"inverted": "HSE06, DD-r²SCAN, HISS and r²SCAN"}, "range_of_λ_among_the_hybrids_as_percent_of_its_mean": 13}, "atoms_in_HSE06": {"orbital_that_takes_the_carrier": "By Löwdin's projections at x = 0.5 and one k-point, which can make like atoms differ, it has 58% on W1 (mostly d), 12% on N1 (mostly p) and 8% on Zr1 (mostly d), and 1% on the half of the atoms that is furthest from the defect.", "bonds_and_near_distances_that_change_most_Å_from_0_to_-1": ["O8–W1 2.765 → 2.348", "Zr1–N1 2.324 → 2.073", "N1–W1 1.768 → 1.967", "O9–Zr1 2.262 → 2.458", "Hf1–N1 2.263 → 2.094", "O2–W1 2.011 → 2.142"], "columns": "atom | place at x = 0, in Å from the defect's middle | move to x = 1, in Å | moments at x = 0 and 1, in μB | Bader charges likewise", "nearest_atoms": ["N1 | -0.49 0.64 -0.36 | -0.05 0.13 -0.04 | -0.04 0.06 | -1.46 -1.62", "W1 | 0.49 -0.64 0.36 | -0.09 -0.16 -0.04 | 0.80 1.45 | 2.65 2.42", "O1 | 0.89 0.15 2.14 | 0.02 0.01 -0.12 | 0.04 0.03 | -1.31 -1.33", "O2 | 2.19 0.14 -0.36 | -0.09 0.07 -0.13 | 0.03 0.04 | -1.33 -1.34", "O3 | 1.30 -2.08 -0.92 | 0.10 -0.08 -0.01 | 0.03 0.04 | -1.35 -1.36", "O4 | -0.93 -1.79 1.44 | -0.09 0.01 0.09 | 0.03 0.04 | -1.36 -1.36", "Hf1 | -2.29 1.84 0.32 | 0.07 -0.02 -0.02 | 0.00 0.04 | 2.76 2.71", "O5 | 1.69 -2.17 1.59 | -0.07 -0.05 -0.01 | 0.00 0.03 | -1.37 -1.36", "Zr1 | 0.05 1.85 -2.27 | -0.03 -0.09 0.14 | 0.00 0.06 | 2.72 2.65", "O6 | -1.21 3.15 -0.96 | -0.01 0.09 0.01 | 0.00 0.00 | -1.39 -1.39", "O7 | -3.17 0.18 -0.43 | -0.04 0.00 0.00 | 0.00 0.00 | -1.38 -1.38", "O8 | -1.40 -2.02 -1.11 | 0.17 0.15 0.12 | 0.02 0.02 | -1.34 -1.36", "O9 | 1.64 2.87 -3.52 | 0.04 0.04 -0.02 | 0.00 0.00 | -1.39 -1.38"]}, "curves_in_HSE06": {"columns": "x | Q in u½Å | the cell's energy in eV above its own minimum, of N_O–W_Hf(0) | of N_O–W_Hf(-1). Brackets mark a point that the curve leaves out, as one charge's electrons are changing their state there or before it, and a dash one that wasn't obtained.", "points": ["-1.19 | -4.92 | 2.607 | –", "-0.89 | -3.69 | 1.411 | –", "-0.60 | -2.50 | 0.618 | –", "-0.33 | -1.36 | 0.173 | (1.310)", "0.00 | 0.00 | 0.000 | 0.803", "0.25 | 1.03 | 0.085 | 0.460", "0.50 | 2.06 | 0.308 | 0.215", "0.75 | 3.09 | 0.618 | 0.059", "1.00 | 4.13 | 0.992 | 0.000", "1.40 | 5.76 | 1.759 | 0.205", "1.66 | 6.84 | (2.456) | 0.640", "1.93 | 7.95 | – | 1.442", "2.18 | 9.01 | – | 2.649"]}, "host_crystal": {"primitive_cell_Å": ["0.0000 5.0511 0.0000", "-0.0077 0.0000 5.0781", "5.2654 0.0000 -0.0080"], "supercell_matrix": [[-2, 1, -1], [1, -2, -1], [-1, -2, 1]], "nearest_image_Å": 12.5, "means_over_directions_in_r²SCAN": {"optical_permittivity": 4.88, "static_permittivity": 23.6, "mean_longitudinal_optical_phonon_meV": 83}, "masses_of_one_band_and_valley_in_HSE06": {"electron": {"density_of_states": 1.8, "harmonic_mean": 1.8}, "hole": {"density_of_states": 2.5, "harmonic_mean": 1.7}}}, "notes_on_the_results": {"notes_with_values_in_HSE06_unless_they_name_another_method": ["This N_O–W_Hf(-1) lies 0.36 eV above the lowest that was found at that charge, which lies on site 3 of O's 4 kinds (2 Hf and 2 Zr at a mean 2.19 Å in the crystal). The level between the two charges' lowest states, which needs a change of site, is at 4.10 eV from the valence band's edge."]}, "run_times": ["HSE06 relaxation and search for lower electronic states in our DFT code, 4 runs (144 atoms): 30 to 56 s each on one H100.", "HSE06 in our DFT code: both charges' relaxations, the points of both curves, and the searches for lower electronic states (144 atoms): 279 s on one H100.", "HSE06 relaxation of the perfect supercell, and band edges in the primitive cell, in our DFT code (144 atoms): 24 s on one H200.", "HSE06 electron–phonon couplings with the band edges in our DFT code (144 atoms): 190 s on one H100.", "DD-r²SCAN in our DFT code: both charges' relaxations, the points of both curves, and the searches for lower electronic states (144 atoms): 370 s on one H100.", "DD-r²SCAN relaxation of the perfect supercell, and band edges in the primitive cell, in our DFT code (144 atoms): 24 s on one H200.", "HISS in our DFT code: both charges' relaxations, the points of both curves, and the searches for lower electronic states (144 atoms): 439 s on one H100.", "HISS relaxation of the perfect supercell, and band edges in the primitive cell, in our DFT code (144 atoms): 34 s on one H200.", "r²SCAN in our DFT code: both charges' relaxations, the points of both curves, and the searches for lower electronic states (144 atoms): 1,418 s on 32 vCPUs (AMD EPYC 9755).", "r²SCAN relaxation of the perfect supercell, and band edges in the primitive cell, in our DFT code (144 atoms): 17 s on 32 vCPUs (AMD EPYC)."]}